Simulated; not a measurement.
{"formula": "Sr3AsN", "space_group": "Pm-3m", "property": "refractive index and optical absorption", "method": {"name": "r²SCAN+rVV10 by independent particles, moved to HSE06's gap, without excitons, local fields, phonons or spin–orbit coupling", "program": "dft", "known_error": "In our tests on 54 crystals with direct gaps over 1.2 eV, it missed the refractive index measured below the gap by 3% on average, while Abbe numbers were about a quarter too high, and absorption near the edge was often only half the measured."}, "notes": ["The onsets share the error of HSE06's gap. In our tests on 150 semiconductors to which it gave 1 to 4 eV, HSE06 missed the measured gap by 0.3 eV on average, and was up to about 1 eV too narrow in ionic ones."], "caution": "Some of these results are doubtful; see the notes after them.", "structure": {"cell": {"a": 5.065}, "sites": [["Sr", "3c", 0, 0.5, 0.5], ["As", "1a", 0, 0, 0], ["N", "1b", 0.5, 0.5, 0.5]], "relaxed_in": "r²SCAN+rVV10", "starting_structure": "a calculated one from the Materials Project"}, "values": {"refractive_index_at_long_wavelengths": 2.68, "electronic_permittivity": 7.19, "refractive_index_at_589_nm": 3.14, "abbe_number": null, "onset_of_direct_absorption_at_1_per_μm_eV": 1.44, "onset_above_band_gap_eV": 0.22, "onset_of_direct_absorption_at_10_per_μm_eV": 2.3, "direct_absorption_at_589_nm_per_μm": 3.6, "efficiency_of_an_ideal_solar_cell_0.5_μm_thick_by_direct_absorption_percent": 27.5}, "ground_state": {"method": "r²SCAN+rVV10", "program": "dft", "energy_above_hull_meV_per_atom": 27, "magnetic_order": "none"}, "notes_on_the_results": {"notes": ["Every transition is moved up by 0.49 eV, which makes the least direct gap 1.22 eV, as in HSE06. That is also its band gap.", "The transition across r²SCAN+rVV10's least direct gap, at Γ, is weak: its Kane energy 2|p|²/m is 0.27 eV, as a mean over polarisations. Several states lie at each end, and the Kane energy is summed over those at one end. The first transition at that point whose mean Kane energy is 1 eV or more lies 0.33 eV higher.", "Up to 8 eV, the mean ε₂, smoothed by 0.1 eV, has peaks of 13 at 4.9 eV, 8.9 at 5.6 eV and 3.3 at 7.0 eV.", "Light of 589 nm lies above the direct gap, so the index there is the real part of a complex one, which we haven't tested and which can change fast with the wavelength. The index rises by 0.2650 from 656 to 486 nm, for an Abbe number of 8.1, which doesn't count, since the crystal absorbs at or near those wavelengths.", "Sunlight (AM1.5G) offers 38.9 mA/cm² above the band gap of 1.22 eV, of which a film 500 nm thick on a mirror, with no reflection at its front, absorbs 32.4. With only the radiative loss of a perfect absorber with that gap, a film's efficiency would be 27.5%.", "The remaining notes are on the crystal's structure and ground state.", "The crystal lies 27 meV per atom above another structure of this formula, one built by analogy with a form of Ca₃AsN, in space group Pnma.", "At its size, the gap in r²SCAN+rVV10 is typically 20 to 40% too narrow, by our tests, and can be under half the real one."]}, "run_times": {"this_property": ["HSE06 single point (5 atoms, 108 k-points): 6 s on 16 vCPUs (AMD EPYC).", "r²SCAN+rVV10 single point with independent-particle optics (5 atoms, 256 k-points, 65 bands, k·p interpolation between the k-points): 19 s on 4 vCPUs (AMD EPYC).", "r²SCAN+rVV10 single point with independent-particle optics (5 atoms, 256 k-points, 1 k-point for the optics, 24 empty bands): 10 s on 4 vCPUs (AMD EPYC).", "Together these used 3.5 vCPU-minutes."]}}